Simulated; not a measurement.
{"formula": "Ca", "space_group": "Im-3m", "property": "dilute substitutional solute", "of": {"solute": "Sn"}, "method": {"name": "r²SCAN supercell, relaxed in a fixed cell and corrected for its strain", "program": "dft", "known_error": "In pure non-magnetic metals, plain r²SCAN missed 22 measured heats of solution by 0.13 eV on average and up to 0.5, 32 changes of volume by 0.6 Å³ and up to 3.8, with transition metals' the worst, and 18 bindings with a vacancy by 0.07 eV and up to 0.2, and all three heats at saturation were 0.3 to 0.7 eV too high."}, "notes": ["One atom of Sn took the place of one of Ca in a supercell of 54 atoms that repeats every 13.3 Å, and the atoms were relaxed in the fixed cell.", "The remaining notes are on the crystal's structure and ground state.", "A real form can lie above another if it is made at high pressure or temperature. DFT can also misrank two forms, as r²SCAN puts rutile above anatase, and hcp Co above bcc."], "caution": "The crystal's structure or ground state is in some doubt; see the notes after the results.", "structure": {"cell": {"a": 4.426}, "sites": [["Ca", "2a", 0, 0, 0]], "relaxed_in": "r²SCAN", "starting_structure": "a measured one from the Crystallography Open Database"}, "values": {"replaces": "Ca", "heat_of_solution_from_its_element_eV": -1.28, "heat_of_solution_at_saturation_eV": 1.02, "change_of_volume_Å3_per_solute_atom": -43.1, "strongest_binding_with_a_neighbouring_vacancy_eV": null}, "ground_state": {"method": "r²SCAN", "program": "dft", "energy_above_hull_meV_per_atom": 16, "magnetic_order": "none"}, "notes_on_the_results": {"notes": ["With a vacancy of Ca at 4.43 Å, a check fails. One Ca lies 9.6 Å away, about as far as the supercell reaches, yet its bond to one Ca, which is 9.6 Å from the defect, goes from 4.43 to 4.16 Å. So the distortion may be that of the defect and its copies together, and a lone one's may differ. So any figure below for the binding energy is only as calculated, and doesn't count as a value.", "Its heat of solution is −1.28 eV, counted from grey Sn (space group Fd-3m), so dissolving it gives off heat. At saturation the heat is 1.02 eV, with a chemical potential, counted from the element at 0 K, of −2.30 eV for Sn, in equilibrium with elemental Ca and solid Ca₂Sn from the Materials Project. The higher the heat at saturation, the less dissolves. r²SCAN puts grey tin about 0.1 eV too low beside the metal, which raises a heat that is counted from it.", "Relaxing moves the nearest atoms: 14 Ca by between 0.34 Å inwards and 0.12 Å outwards. The Sn stays on the site, and as nearest neighbours has 14 Ca at 3.50 to 4.54 Å. By the cell's stress and the host's bulk modulus, each atom of Sn would shrink the crystal by 43.1 Å³, or 100% of a mean atom's volume. For the fixed cell's strain, 0.03 eV has been taken off its energy there. For a large misfit, larger cells changed the heats by up to 0.2 eV in our three tests, and may change them by more. One Ca lies 11.5 Å away, about as far as the supercell reaches, yet its bond to one Ca, which is 7.7 Å from the defect, goes from 3.83 to 3.95 Å. So the distortion may be that of the defect and its copies together, and a lone one's may differ. This state has no moments, and no run started with one on the solute.", "Its binding energy with a vacancy of Ca at 4.43 Å is 0.30 eV, so they attract. There the Sn hardly moves towards the empty site or away. With other neighbours it is −0.10 eV for Ca at 3.83 Å. Each is counted from the solute and the vacancy in cells of their own, with every cell corrected for its strain.", "No site between the atoms was calculated. Each cell was relaxed again after the Sn, or a lone vacancy's neighbour, had been pushed 0.3 Å off its place, so that no symmetry could hold it. That gained no more than 0.02 eV. A lower form may still have been missed. Zero-point motion and the entropy of vibrations are left out.", "The remaining notes are on the crystal's structure and ground state.", "Another structure of this formula, a measured one (COD 9011033) in space group Fm-3m, lies 16 meV per atom below the crystal."]}, "run_times": {"this_property": ["Choice of a supercell: 3 s on 16 vCPUs (Intel Xeon).", "r²SCAN single point, 3 runs (1 atom, 2,916 k-points): 5 to 8 s each on 4 vCPUs (Intel Xeon), summing to 21 s.", "r²SCAN single point, 4 runs (54 k-points): from 29 s to 1.7 min (both of those: 53 atoms) on 16 vCPUs, summing to 3.9 min.", "r²SCAN relaxation in a fixed cell, 12 runs (2×2×2 k-mesh): from 14 s (53 atoms, 4 steps) to 1.7 min (53 atoms, 5 steps) on 16 vCPUs, summing to 10 min.", "Together these used 3.8 vCPU-hours.", "Its runs, timed or not, include those on the perfect crystal, but not any shared ones behind its elements' energies and its competing phases."]}}